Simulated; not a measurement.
{"formula": "P2TeO7", "space_group": "P-1", "property": "lattice thermal conductivity", "of": {"temperature_K": 600}, "method": {"name": "the phonons' Boltzmann equation with three-phonon, four-phonon and isotope scattering, and wave-like tunnelling between branches, on forces from r²SCAN+rVV10", "program": "The DFT code, phono3py 4.13 and FourPhonon 1.3, with our own scripts for the force constants", "known_error": "In our test of r²SCAN near 300 K on 7 crystals with such strongly damped phonons, it was typically a factor of 1.4 from the measured value, and mostly too low."}, "notes": ["The crystal is taken as perfectly ordered, and any mixing of its elements on one kind of site, as in a solid solution, would usually lower the conductivity, and greatly if their masses differ widely.", "The conductivity is a mean over directions, for the perfect lattice as it is at 0 K, whether or not that survives to this temperature.", "The force constants were fitted to the forces in 142 randomly displaced supercells, with Born charges found by perturbation theory with r²SCAN.", "The strongest bonds set the cubic forces' share, which says little of a loosely held atom.", "The carriers' medians are weighted by the heat that each mode carries, and that of the free path needn't be the product of the other two. These medians follow whichever modes still carry the heat, so more scattering can raise them.", "Branches are counted from the lowest at each wavevector.", "The phonons' mesh has 315 wavevectors, and a listed mode's share of the heat is that of all its equivalent wavevectors together. The modes nearest Γ also stand for the longer waves that the mesh misses, so their shares, and those of the lowest frequencies, depend on the mesh. The four-phonon rates are sampled at random, so the lifetime and share of a mode that is scattered mostly that way can be far off.", "Tunnelling between branches is in the conductivity, and is left out of the shares of the heat and of the medians.", "An element's sites are numbered in the order in which the structure lists them.", "Wavevectors q are in the reciprocal axes of the conventional cell.", "The values leave out spin–orbit coupling.", "The remaining notes are on the crystal's structure and ground state.", "The gap in r²SCAN+rVV10 is typically 20 to 30% too narrow, by our tests.", "With spin–orbit coupling a gap in r²SCAN+rVV10 is usually too narrow, so it needn't be nearer the real one than the gap without."], "caution": "Some of these results are doubtful; see the notes after them.", "values": {"conductivity_W_per_m_K": 1.4, "conductivity_by_axis_W_per_m_K": {"a": 1.5, "b": 1.7, "c": 1.3}, "principal_conductivities_W_per_m_K": [1.1, 1.5, 1.7], "isotopically_pure_conductivity_W_per_m_K": 1.4, "conductivity_in_100_nm_grains_W_per_m_K": 1.4, "conductivity_by_axis_within_one_100_nm_grain_W_per_m_K": {"a": 1.4, "b": 1.6, "c": 1.2}, "frequency_below_which_heat_is_carried_in_100_nm_grains_cm-1": {"50%": 66, "90%": 487}, "percent_of_heat_by_the_lowest_three_branches_in_100_nm_grains": 56, "lattice_thermal_diffusivity_mm2_per_s": 0.53, "isochoric_heat_capacity_MJ_per_m3_K": 2.73, "heat_carriers": {"median_free_path_nm": 2.8, "median_speed_km_per_s": 2.4, "median_lifetime_ps": 1.3, "percent_of_heat_capacity_that_carries_half_the_heat": 1.7}, "frequency_below_which_heat_is_carried_cm-1": {"50%": 61, "90%": 480}, "percent_of_heat_by_frequency_cm-1": {"0 to 100": 65, "100 to 200": 14, "200 to 300": 6, "300 to 400": 3, "400 to 500": 4, "500 to 600": 2, "600 to 700": 0, "700 to 800": 0, "800 to 900": 0, "900 to 1000": 2, "over 1000": 4}, "percent_of_heat_by_branch": {"1": 18, "2": 22, "3": 20, "4": 3, "5": 3, "6": 2, "7 to 60": 32}, "modes_that_carry_the_most_heat": [{"branch": 3, "at": "q = (0, 1/7, 0)", "equivalent_wavevectors": 2, "frequency_cm-1": 33, "speed_km_per_s": 4.4, "lifetime_ps": 6.9, "percent_of_heat": 2.7}, {"branch": 3, "at": "q = (0, 1/7, 1/5)", "equivalent_wavevectors": 2, "frequency_cm-1": 43, "speed_km_per_s": 4.8, "lifetime_ps": 4.0, "percent_of_heat": 2.2}, {"branch": 3, "at": "q = (1/9, 0, 0)", "equivalent_wavevectors": 2, "frequency_cm-1": 32, "speed_km_per_s": 4.6, "lifetime_ps": 5.0, "percent_of_heat": 2.2}, {"branch": 2, "at": "q = (0, 0, 1/5)", "equivalent_wavevectors": 2, "frequency_cm-1": 26, "speed_km_per_s": 2.7, "lifetime_ps": 10, "percent_of_heat": 1.8}, {"branch": 2, "at": "q = (1/9, 0, 0)", "equivalent_wavevectors": 2, "frequency_cm-1": 26, "speed_km_per_s": 3.7, "lifetime_ps": 5.8, "percent_of_heat": 1.6}, {"branch": 2, "at": "q = (0, 1/7, 0)", "equivalent_wavevectors": 2, "frequency_cm-1": 24, "speed_km_per_s": 3.0, "lifetime_ps": 8.5, "percent_of_heat": 1.6}, {"branch": 1, "at": "q = (0, 0, 1/5)", "equivalent_wavevectors": 2, "frequency_cm-1": 18, "speed_km_per_s": 2.2, "lifetime_ps": 12, "percent_of_heat": 1.4}, {"branch": 1, "at": "q = (1/9, 0, 0)", "equivalent_wavevectors": 2, "frequency_cm-1": 14, "speed_km_per_s": 2.4, "lifetime_ps": 10, "percent_of_heat": 1.3}], "heat_capacity_weighted_anharmonic_linewidth_percent_of_frequency": 6.1, "that_linewidth_without_four_phonon_scattering_percent": 4.1, "cubic_forces_at_classical_thermal_displacements_percent_of_harmonic": 18, "four_phonon_percent_of_heat_carrying_phonons_scattering": 31, "tunnelling_percent_of_conductivity": 44}, "structure": {"cell": {"a": 5.156, "b": 6.889, "c": 7.999, "alpha": 69.22, "beta": 78.84, "gamma": 87.96}, "sites": [["P", "2i", 0.2097, 0.1246, 0.1559], ["P", "2i", 0.1999, 0.4648, 0.2815], ["Te", "2i", 0.2807, 0.2143, 0.7054], ["O", "2i", 0.0457, 0.315, 0.4563], ["O", "2i", 0.0833, 0.9465, 0.769], ["O", "2i", 0.0535, 0.6675, 0.1974], ["O", "2i", 0.2162, 0.3639, 0.1253], ["O", "2i", 0.2969, 0.1115, 0.9666], ["O", "2i", 0.3877, 1.0096, 0.2831], ["O", "2i", 0.4806, 0.5126, 0.2878]], "relaxed_in": "r²SCAN+rVV10", "starting_structure": "a guess, made by putting other elements into another crystal's structure, and relaxing or resizing it with learned potentials"}, "ground_state": {"method": "r²SCAN+rVV10", "program": "dft", "energy_above_hull_meV_per_atom": 10, "magnetic_order": "none"}, "notes_on_the_results": {"notes": ["The direction of the lowest principal value lies 12° from the normal to a and b.", "The conductivity would be 29% higher without four-phonon scattering, and unchanged in the relaxation-time approximation.", "Our own correction for the longest sound waves, which phono3py's mesh samples poorly, gives 7% of the conductivity.", "The grains' walls are taken to scatter every phonon. The conductivity in grains includes 0.63 W/(m K) of tunnelling, which was calculated again with the walls' scattering added to the modes' widths. The values by axis within one grain include tunnelling.", "Tunnelling isn't calculated again for the mean values without four-phonon scattering and with one isotope of each element, but is held at 0.63 W/(m K).", "By the fitted force constants, the lowest optical mode at Γ is 70 cm⁻¹, with 46% of its kinetic energy on Te, 42% on O (14% on O7) and 11% on P; and the lowest mode of the waves that double the cell, at q = (1/2, 1/2, 0), is 28 cm⁻¹, with 50% of its kinetic energy on O (18% on O4 and 12% on O6), 33% on Te and 17% on P. Under 40 cm⁻¹ the fit can be off by tens of cm⁻¹, and can hide a weak instability. A mode can be low because its atoms are heavy, so these shares needn't show which atom is held most loosely.", "At 600 K its phonons are strongly damped. Heat then also shifts their frequencies, which is left out, and can change the value by a third or more.", "A separate calculation of its harmonic spectrum, by frozen waves, found no imaginary mode at its own wavevectors.", "The remaining notes are on the crystal's structure and ground state.", "The crystal lies 10 meV per atom above another structure of this formula, one from our own calculations in space group P-1 too, whose strongest bonds, judged by their lengths, form layers."]}, "run_times": {"this_property": ["Drawing of randomly displaced supercells: 3 s on 4 vCPUs (AMD EPYC).", "r²SCAN+rVV10 single point, 144 runs: from 5 s (60 atoms, 4 k-points) to 22 s (100 atoms, 2×2×2 k-mesh) on 16 vCPUs, summing to 24 min.", "r²SCAN+rVV10 single point, 2 runs (60 atoms, 3 k-points): 14 s each on 4 vCPUs (AMD EPYC).", "r²SCAN DFPT permittivity and Born charges with their ground state (20 atoms, 45 k-points, further k-points of its own for the field's response): 17 s on 16 vCPUs (AMD EPYC).", "phono3py and FourPhonon, phonon Boltzmann transport with three-phonon scattering and randomly sampled four-phonon processes, after a fit of force constants to given forces (20 atoms, 315 three-phonon q-points): 19 min on 16 vCPUs (AMD EPYC).", "Together these used 12 vCPU-hours."]}}